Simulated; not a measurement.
{"formula": "KMnPSe5", "space_group": "C2/m", "property": "magnetic ground state among collinear orders", "method": {"name": "r²SCAN+rVV10", "program": "dft", "known_error": "On insulators without a U in our tests, it told rightly whether a magnet has a net moment or is an antiferromagnet in 124 of 135, missed measured ordered moments by 0.4 μB on average, and gave an order to 9 of 22 that really have none. Its competing phases and elements may have used any of our builds. Put on one zero, their energies agreed within 0.13 meV per atom in nine of ten, but about one magnetic run in fifty ended in another state."}, "notes": ["The moments are spins alone, and a site's is that within a sphere whose radius is about 0.4 of its atom's shortest bond.", "A label such as Se1 counts that element's sites, in the structure's order.", "Without a U, the gap in r²SCAN+rVV10 of a compound with moments on an open d shell can be several times too narrow."], "caution": "Some of these results are doubtful; see the notes after them.", "structure": {"cell": {"a": 18.343, "b": 7.255, "c": 6.508, "beta": 98.45}, "sites": [["K", "4i", 0.2249, 0, 0.2144], ["Mn", "4g", 0, 0.2384, 0], ["P", "4i", 0.3648, 0, 0.7741], ["Se", "4i", 0.0623, 0, 0.8385], ["Se", "4i", 0.2462, 0, 0.7259], ["Se", "4i", 0.4159, 0, 0.1116], ["Se", "8j", 0.0828, 0.2511, 0.3373]], "relaxed_in": "r²SCAN+rVV10", "starting_structure": "a calculated one from the Open Quantum Materials Database"}, "values": {"magnetic_order": "antiferromagnetic", "kind_of_order_is_decided_in_this_method": true, "net_moment_μB_per_formula_unit": 0.0, "site_moments_μB": {"Mn": [3.13, -3.13], "Se1": [0.11, -0.11], "Se3": [0.04, -0.04]}, "list_of_orders": [{"order": "the ground state's order (spins opposed in none of the Mn–Mn pairs at 3.46 Å, none at 3.80 Å, all at 6.51 Å and none at 9.17 Å)", "energy_meV_per_magnetic_atom": -3.1}, {"order": "spins opposed in none of the Mn–Mn pairs at 3.46 Å, none at 3.80 Å, all at 6.51 Å and all at 9.17 Å", "energy_meV_per_magnetic_atom": -1.9}, {"order": "spins opposed in none of the Mn–Mn pairs at 3.46 Å, all at 3.80 Å, all at 6.51 Å and half at 9.17 Å", "energy_meV_per_magnetic_atom": -1.7}, {"order": "parallel spins", "energy_meV_per_magnetic_atom": 0}, {"order": "spins opposed in all of the Mn–Mn pairs at 3.46 Å, none at 3.80 Å, none at 6.51 Å and half at 9.17 Å", "energy_meV_per_magnetic_atom": 7.0}]}, "ground_state": {"method": "r²SCAN+rVV10", "program": "dft", "energy_above_hull_meV_per_atom": 33}, "notes_on_the_results": {"notes": ["By their coarse meshes of k-points, the list's energies can be several meV off.", "Spins are parallel out to 3.80 Å, and opposed in all of the Mn–Mn pairs at 6.51 Å and in none at 7.25 Å. The spins form alternating (001) layers, 6.4 Å apart.", "This is the lowest state found from 12 collinear starts. The list's distances and energies, per Mn, are from rougher runs with fewer k-points, on the structure relaxed from parallel spins. With the full k-points, and relaxed only where that promised a gain, this state lies 3.0 meV per Mn below parallel spins. Relaxing this order promised next to no gain, so its structure is the one to which the parallel start relaxed. The list leaves out further states, from +0.8 up."]}}